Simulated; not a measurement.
{"formula": "Zr5C4O", "space_group": "R-3m", "property": "surface energy and work function", "of": {"face": "(1 0 -1 1)", "terminations": ["half a plane of C, with Zr at 0.29 Å and O at 0.58 Å beneath it as cut", "half a plane of C, with Zr at 0.28 Å, C at 0.57 Å, Zr at 0.86 Å, C at 1.15 Å, Zr at 1.44 Å and C at 1.72 Å beneath it as cut"]}, "method": {"name": "r²SCAN on a slab", "program": "dft", "known_error": "In our r²SCAN tests, work functions were 0.2 eV too low on average and up to 0.7 (37 faces of 16 crystals), and five elements' mean surface energies within 21% of measurement; compounds' are untested."}, "notes": ["The surface stress is rough: in our test on one face of a metal, it went from 0.8 to 1.9 N/m with the mesh and the thickness.", "The cut leaves half of one plane on each side, and a face that ends in a whole plane can have very different values.", "The cut breaks 22.2 Zr–C (2.25 to 2.42 Å) and 6.7 Zr–O (2.40 Å) bonds per nm², for the two new faces together.", "The slab's two sides differ, so its energy and stress are their means, and any pair of numbers is in the order of the terminations.", "The slab is bare and stoichiometric. A learned potential (PET-OMat) chose its cut and starting positions, from which r²SCAN relaxed it, with its middle held. A reconstruction may have been missed, and no other thickness was tried."], "values": {"mean_surface_energy_J_per_m2": 2.87, "work_function_eV": [3.52, 3.93], "mean_tensile_surface_stress_averaged_over_directions_N_per_m": -0.5, "outer_atoms_move_out_from_slab_middle_A": [{"C": -0.19}, {"C": -0.2}]}, "structure": {"cell": {"a": 3.325, "c": 40.561}, "sites": [["Zr", "3a", 0, 0, 0], ["Zr", "6c", 0, 0, 0.2023], ["Zr", "6c", 0, 0, 0.3993], ["C", "6c", 0, 0, 0.1021], ["C", "6c", 0, 0, 0.2996], ["O", "3b", 0, 0, 0.5]], "relaxed_in": "r²SCAN", "starting_structure": "a calculated one, made by putting other elements into a structure from the Materials Project or the Crystallography Open Database and relaxing it with the learned potential PET-OMat", "slab": {"atoms": 80, "thickness_A": 11.5, "surface_cell": {"a": 6.65, "b": 13.66, "gamma": 97.0}}}, "ground_state": {"method": "r²SCAN", "program": "dft", "energy_above_hull_meV_per_atom": 49, "magnetic_order": "none"}, "notes_on_the_results": {"notes": ["Another cut of this face gives 2.89 J/m², as the mean of its two sides.", "The remaining notes are on the crystal's structure and ground state.", "Another structure of this formula, one from Alexandria in space group Immm, lies 36 meV per atom below the crystal."]}, "run_times": {"this_property": ["The learned potential PET-OMat, first guess at the structure, which DFT may not use (10 atoms): 14 s on 4 vCPUs (AMD EPYC).", "The learned potential PET-OMat, screening and relaxations of candidate slabs, 3 runs (at most 112 atoms): from 29 s (1 face) to 1.7 min (14 faces) on 16 vCPUs, summing to 3.3 min.", "r²SCAN relaxation in a fixed cell, 2 runs (cell with vacuum, 5 steps): 15 s (10 atoms, 121 k-points) and 41 s (20 atoms, 77 k-points) on 4 vCPUs (Intel Xeon 6975P-C).", "r²SCAN single point, 4 runs: from 22 s (10 atoms, 289 k-points, cell with vacuum) to 5.2 min (20 atoms, 850 k-points) on 4 vCPUs (Intel Xeon), summing to 7.8 min.", "r²SCAN relaxation in a fixed cell, 3 runs (cell with vacuum): from 69 s (40 atoms, 33 k-points, 7 steps) to 4.2 min (80 atoms, 18 k-points, 7 steps) on 16 vCPUs, summing to 6.6 min.", "r²SCAN single point, 6 runs: from 35 s (10 atoms, 1,564 k-points) to 1.7 min (80 atoms, 36 k-points, cell with vacuum) on 16 vCPUs, summing to 7.2 min.", "Together these used 5.2 vCPU-hours.", "These runs were for 5 cuts of its faces together."]}}